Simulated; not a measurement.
{"property": "formation energy and charge levels of a defect in a 2D semiconductor or insulator", "host": "monolayer SnS₂ (1T)", "formula": "SnS2", "defect": "an adatom of O", "symbol": "O_ad", "series": ["Adatoms on monolayer SnS₂, with what is put in changing", "Monolayers with O as an adatom, with the host changing"], "method": "Plane-wave PAW DFT in our DFT code, on a free-standing monolayer that repeats only in its plane, with no symmetry and no vibrations. r²SCAN+rVV10 made 108 rough relaxations in a cell of 36 sites at one k-point, from different sites, remade bonds, random moves and net spins, and from the lowest neutral shapes among 120 relaxations in the learned potential PET-MAD and in another. r²SCAN+rVV10 relaxed the lowest few at each charge in the main cell of 108 sites at Γ, and HSE06, which has no dispersion here, relaxed the lowest few of those, and each charge's shape at the next. r²SCAN+rVV10 also tried HSE06's lowest. rev-vdW-DF2 relaxed only r²SCAN+rVV10's lowest, or failing that HSE06's. Each of these three functionals has its own lattice, which is held. Forces were brought under 0.025 eV/Å. The charges from −2 to +2 were tried. The screened hybrid is a single point on HSE06's structure. It is r²SCAN with a share of exact exchange that follows the sheet's calculated screening, from 13% at short range to 100% at long range. Spin–orbit coupling is only in the values that name it, which are single points with any moment along the normal. Each listed charge's lowest state in the main cell was tested by our DFT code's search for lower electronic states. A charged cell is corrected to a lone defect by our own form of the dielectric-slab correction (after Komsa and others, Phys. Rev. X 4, 031044), with r²SCAN+rVV10's static polarisabilities and the far atoms' potentials.", "lab_check_and_known_error": "This kind missed its lab check for levels, sites and ionisation energies, and passed it for the type of doping. The levels were measured by tunnelling in Mo and W dichalcogenides on substrates, while these sheets are free, and are themselves uncertain by 0.1 to 0.35 eV. With spin–orbit shifts added, HSE06's one-electron levels missed 21 measured depths by 0.30 eV on average (14% of the gap, against a mark of 10%), mostly by being shallower, and ordered 87% of clearly different pairs rightly. Its charge transition levels missed 12 by 0.29 eV (15%), the screened hybrid's by 0.27 (14%), and both ordered only 55% rightly. HSE06 had the measured type of doping in 24 of 26 cases, and the site, shape or spin in 10 of 14, some of them measured on thicker crystals, and two hosts' ionisation energies missed by 3% on average. Before doubtful measurements were set aside those were 25 of 29, 10 of 15 and, for three hosts, 6%. No formation energy was checked against a measurement. In r²SCAN+rVV10, and mostly in Mo and W dichalcogenides, a cell about twice as large moved formation energies and levels by 0.02 eV on average (under 1% of the mean energy or gap), though a shallow carrier's can move by 0.2. In that functional VASP repeated 49 formation energies to 0.02 eV on average (0.7% of their mean size), and 99 levels to under 0.01 eV (0.3% of the gap). In 59 cases from across this kind, a search with three times the starts found an HSE06 state that was over 0.1 eV lower (4% of a typical gap) at 10 of 195 charges, by up to 0.85 eV, though at none in a Mo or W dichalcogenide.", "definitions": "A defect counts as named while its guests stay near their sites and no other atom leaves its own by most of a bond. Other defects of the same atoms, such as swaps, weren't searched in full. Charge transition levels are thermodynamic, between the lowest shapes and spins found at each charge, and include the weakly screened energy of charging a sheet in vacuum. Of the band gaps, only the screened hybrid's and G₀W₀'s have that energy too, so a level just beyond another method's edge (a negative depth) can be inside a free sheet's gap. The screened hybrid's depths can be a few tenths of an eV too large, as its gap is mostly wider than G₀W₀'s and lacks spin–orbit coupling. A substrate or a dielectric would narrow the gap, and make donors and acceptors shallower. A carrier spreads over the cell if its mean weight on the outer half of the atoms is over 60% of that on all. A charge that is only such a carrier isn't counted, and a method that doesn't hold a charge has no value for its levels. A defect that is positive at mid-gap acts as a donor, and one that is negative as an acceptor, while a neutral one may still be a deep trap. There two charges are given where a level lies within 0.1 eV, and a neutral defect's spread carrier counts as given up. The screening length is 2π times the in-plane polarisability. One-electron levels are Kohn–Sham eigenvalues above that method's valence band, aligned by the far atoms with no charge correction. They're among the ten bands on either side of the last filled one, less those that spread over the cell. Without spin or spin–orbit coupling each holds two electrons. HSE06's solid reservoirs have r²SCAN+rVV10's cells, which are scaled to its own minimum unless they hold layers, chains or molecules. In a limit that is rich in one of the host's elements, the monolayer sets the other's, and no further compound is considered. A method in which the monolayer is unstable against its elements has no such limits. Heights count from the bent sheet, and nearest atoms are in Å from the defect's middle, with z along the normal. Moments are Hirshfeld's. A small v is a vacancy.", "notes": ["In HSE06 and r²SCAN+rVV10 neutral O_ad is metastable, since the same atoms are lower as another defect, which is described at the end. No barrier between them was calculated, and no other neutral value is of that form.", "O_ad(+1) is counted, in r²SCAN+rVV10 and the runs that start from it, with another shape. There: One O lies 0.35 Å beyond the sheet's outer plane of atoms, with 1 S at 1.55 Å and 1 Sn at 2.18 Å. Of the host's atoms, these have drawn apart: S–Sn from 2.57 to 3.34 Å.", "At the charge -1, r²SCAN+rVV10 didn't hold a further electron at the defect.", "At the charge -2, r²SCAN+rVV10 didn't hold a further electron at the defect."], "host_values": {"lattice_constants_Å": {"HSE06": [3.66], "r²SCAN+rVV10": [3.655], "rev-vdW-DF2": [3.683]}, "bonds_in_HSE06_Å": {"Sn–S": [2.56]}, "band_gap_eV": {"HSE06": 2.52, "screened hybrid": 3.58, "r²SCAN+rVV10": 1.95, "rev-vdW-DF2": 1.48, "r²SCAN+rVV10 with spin–orbit coupling": 1.96, "G₀W₀ from r²SCAN, on HSE06's structure": 3.38}, "valence_band_from_the_vacuum_eV": {"HSE06": -7.44, "screened hybrid": -8.03, "r²SCAN+rVV10": -7.11, "rev-vdW-DF2": -6.95, "r²SCAN+rVV10 with spin–orbit coupling": -7.11}, "static_screening_length_in_r²SCAN+rVV10_Å": 46.2, "carriers_trapped_by_the_perfect_sheet": {"about": "In the same cells and methods, the sheet with no defect was searched for a pair of holes or of electrons that traps itself, from joined atoms and broken bonds, and in HSE06 for a single carrier, from a few distortions. A positive depth means that they are lower trapped than in the band, and a negative one that the state is metastable. No barrier to trapping was calculated, and none of this was checked against a measurement.", "states": [{"carriers": "two holes", "structure_in_HSE06": "Of the host's atoms, these have drawn together: S–S from 3.66 to 2.11 Å. Of the host's atoms, these have drawn apart: S–Sn from 2.56 to 3.73 Å and S–Sn from 2.56 to 3.74 Å. The sheet bends by 0.2 Å across the cell.", "transition": "(+2/0)", "above_the_valence_band_eV": {"HSE06": 0.08, "screened hybrid": 0.51, "r²SCAN+rVV10": -0.37}}]}, "formation_energy_eV_per_formula_unit": {"HSE06": -1.36, "r²SCAN+rVV10": -1.38, "rev-vdW-DF2": -1.11}}, "formation_energy_when_neutral_eV": {"caution": "Some of these results are doubtful; see the notes after them.", "from O₂ gas": {"HSE06": -0.58, "r²SCAN+rVV10": -0.75, "rev-vdW-DF2": -0.88}, "notes_on_the_results": {"caution": ["At the charge 0 the same atoms were 0.1 eV lower as another defect, in r²SCAN+rVV10, which isn't counted."]}}, "energy_released_as_the_free_neutral_atom_joins_the_sheet_eV": {"HSE06": 3.29, "r²SCAN+rVV10": 3.59, "rev-vdW-DF2": 3.97}, "charge_with_the_Fermi_level_at_mid_gap": {"HSE06": "0", "screened hybrid": "0", "r²SCAN+rVV10": "0", "rev-vdW-DF2": "0"}, "charges_stable_within_the_gap": {"HSE06": [2, 0], "screened hybrid": [2, 0]}, "charge_transition_levels": [{"transition": "(+2/+1)", "caution": "Some of these results are doubtful; see the notes after them.", "from_the_vacuum_eV": {"HSE06": -6.24, "screened hybrid": -6.35, "r²SCAN+rVV10": -7.18, "rev-vdW-DF2": -7.1, "r²SCAN+rVV10 with spin–orbit coupling": -7.17}, "above_the_valence_band_eV": {"HSE06": 1.2, "screened hybrid": 1.67, "r²SCAN+rVV10": -0.07, "rev-vdW-DF2": -0.15, "r²SCAN+rVV10 with spin–orbit coupling": -0.06}, "below_the_conduction_band_eV": {"HSE06": 1.32, "screened hybrid": 1.91, "r²SCAN+rVV10": 2.02, "rev-vdW-DF2": 1.64, "r²SCAN+rVV10 with spin–orbit coupling": 2.02}, "notes_on_the_results": {"caution": ["At the charge +1, r²SCAN+rVV10 has another shape or spin than HSE06, and rev-vdW-DF2 starts from that. At the charge +2 the same atoms were 0.4 eV lower as another defect, in r²SCAN+rVV10's rough search, which isn't counted. At the charge +1 the same atoms were 0.7 eV lower as another defect, in HSE06, which isn't counted. In HSE06 the charge +1 is never the lowest (negative U)."]}}, {"transition": "(+1/0)", "caution": "Some of these results are doubtful; see the notes after them.", "from_the_vacuum_eV": {"HSE06": -7.79, "screened hybrid": -7.96, "r²SCAN+rVV10": -7.09, "rev-vdW-DF2": -7.02, "r²SCAN+rVV10 with spin–orbit coupling": -7.09}, "above_the_valence_band_eV": {"HSE06": -0.35, "screened hybrid": 0.06, "r²SCAN+rVV10": 0.02, "rev-vdW-DF2": -0.08, "r²SCAN+rVV10 with spin–orbit coupling": 0.02}, "below_the_conduction_band_eV": {"HSE06": 2.87, "screened hybrid": 3.52, "r²SCAN+rVV10": 1.93, "rev-vdW-DF2": 1.56, "r²SCAN+rVV10 with spin–orbit coupling": 1.94}, "notes_on_the_results": {"caution": ["In HSE06 and the screened hybrid the perfect sheet's own level for trapped holes is deeper than this one or within 0.2 eV of it, so in this step the defect holds them little better, if at all. At the charge +1, r²SCAN+rVV10 has another shape or spin than HSE06, and rev-vdW-DF2 starts from that. At the charge +1 the same atoms were 0.7 eV lower as another defect, in HSE06, which isn't counted. At the charge 0 the same atoms were 0.1 eV lower as another defect, in r²SCAN+rVV10, which isn't counted. In HSE06 the charge +1 is never the lowest (negative U)."]}}, {"transition": "(+2/0)", "caution": "Some of these results are doubtful; see the notes after them.", "from_the_vacuum_eV": {"HSE06": -7.01, "screened hybrid": -7.16, "r²SCAN+rVV10": -7.14, "rev-vdW-DF2": -7.06, "r²SCAN+rVV10 with spin–orbit coupling": -7.13}, "above_the_valence_band_eV": {"HSE06": 0.43, "screened hybrid": 0.87, "r²SCAN+rVV10": -0.02, "rev-vdW-DF2": -0.12, "r²SCAN+rVV10 with spin–orbit coupling": -0.02}, "below_the_conduction_band_eV": {"HSE06": 2.1, "screened hybrid": 2.72, "r²SCAN+rVV10": 1.98, "rev-vdW-DF2": 1.6, "r²SCAN+rVV10 with spin–orbit coupling": 1.98}, "notes_on_the_results": {"caution": ["At the charge +2 the same atoms were 0.4 eV lower as another defect, in r²SCAN+rVV10's rough search, which isn't counted. At the charge 0 the same atoms were 0.1 eV lower as another defect, in r²SCAN+rVV10, which isn't counted."]}}], "agreement_of_the_methods": "HSE06, r²SCAN+rVV10 and rev-vdW-DF2 agree on the sign of the formation energy from the elements, and span 0.30 eV, or 34% of the largest. HSE06, screened hybrid, r²SCAN+rVV10 and rev-vdW-DF2 agree on its charge at mid-gap. From the vacuum, the 4 functionals' (+2/+1) levels span 0.94 eV, or 37% of HSE06's gap. From the vacuum, the 4 functionals' (+1/0) levels span 0.94 eV, or 37% of HSE06's gap. From the vacuum, the 4 functionals' (+2/0) levels span 0.15 eV, or 6% of HSE06's gap.", "states": [{"charge": 2, "method": "HSE06", "net_spin_μB": 0, "structure": "One S lies 0.46 Å outwards and 1.38 Å sideways from a site of S, with 1 O at 1.54 Å, 1 S at 2.07 Å and 1 Sn at 2.54 Å. From it, that site's other neighbours are 2 Sn at 3.36 and 4.15 Å. One O lies 0.27 Å outwards and 0.86 Å sideways from a site of S, with 1 S at 1.54 Å and 1 Sn at 2.16 Å. Of the host's atoms, these have drawn apart: S–Sn from 2.56 to 3.34 Å and S–Sn from 2.56 to 3.65 Å. The sheet bends by 0.3 Å across the cell.", "Bader_charges_e": ["S +0.80", "O -1.29"], "one_electron_levels_in_the_gap_eV": {"HSE06": ["0.08: filled, 84% on S, 9% on Sn, 7% on O"], "r²SCAN+rVV10 with spin–orbit coupling": ["0.06 (×2): filled"]}, "charge_correction_eV": 2.4, "nearest_atoms": ["S 0.20 -0.74 1.95", "O -0.20 0.74 1.80", "S -1.36 -2.08 2.13", "Sn -1.38 1.70 0.27", "Sn 0.80 -1.59 -0.36", "Sn 2.68 1.79 -0.21", "S -3.26 0.71 1.64", "S 2.53 -2.69 1.24", "S -1.22 3.80 1.60", "S 0.56 2.56 -1.21", "S -1.27 -0.42 -1.18", "S 4.19 0.54 1.32", "S 2.52 3.68 1.47", "S 2.51 -0.40 -1.61", "Sn -3.09 -1.45 0.31"]}, {"charge": 1, "method": "HSE06", "net_spin_μB": 1, "structure": "One S lies 0.39 Å outwards and 1.39 Å sideways from a site of S, with 1 O at 1.54 Å, 1 S at 2.08 Å and 1 Sn at 2.54 Å. From it, that site's other neighbours are 2 Sn at 3.39 and 3.79 Å. One O lies 0.24 Å outwards and 0.93 Å sideways from a site of S, with 1 S at 1.54 Å and 1 Sn at 2.18 Å. Of the host's atoms, these have drawn apart: S–Sn from 2.56 to 3.34 Å and S–Sn from 2.56 to 3.52 Å. The sheet bends by 0.2 Å across the cell.", "largest_moments_μB": ["Sn 0.31", "S 0.17", "S 0.16", "S 0.11", "S 0.09"], "Bader_charges_e": ["S +0.80", "O -1.30"], "one_electron_levels_in_the_gap_eV": {"HSE06": ["0.11: up, filled, 84% on S, 9% on Sn, 7% on O", "1.38: up, filled, 63% on S, 34% on Sn", "0.12: down, filled, 84% on S, 9% on Sn, 8% on O", "2.34: down, empty, 63% on S, 36% on Sn"], "r²SCAN+rVV10 with spin–orbit coupling": ["0.57: empty"]}, "charge_correction_eV": 0.63, "nearest_atoms": ["S 0.24 -0.73 1.87", "O -0.24 0.73 1.76", "S -1.30 -2.12 2.00", "Sn -1.32 1.75 0.16", "Sn 0.90 -1.56 -0.44", "Sn 2.59 1.70 0.16", "S -3.20 0.72 1.53", "S 2.56 -2.68 1.24", "S -1.23 3.81 1.60", "S -1.19 -0.40 -1.27", "S 0.58 2.68 -1.21", "Sn -3.03 -1.43 0.20", "S 2.52 3.83 1.64", "S 4.46 0.44 1.49", "S 2.66 -0.46 -1.64"]}, {"charge": 0, "method": "HSE06", "net_spin_μB": 0, "structure": "One O lies 0.28 Å beyond the sheet's outer plane of atoms, with 1 S at 1.57 Å and 1 Sn at 2.08 Å. Of the host's atoms, these have drawn apart: S–Sn from 2.56 to 3.25 Å. The sheet bends by 0.2 Å across the cell.", "Bader_charges_e": ["O -1.25"], "one_electron_levels_in_the_gap_eV": {"HSE06": ["0.03: filled, 81% on S, 11% on O, 7% on Sn", "0.19: filled, 78% on S, 13% on O, 9% on Sn"], "r²SCAN+rVV10 with spin–orbit coupling": ["0.06 (×2): filled", "0.23 (×2): filled"]}, "nearest_atoms": ["O 0.00 0.00 1.88", "S -1.36 -0.78 1.78", "Sn 1.11 0.64 0.24", "S 1.06 2.80 1.59", "S 2.95 -0.48 1.59", "Sn -0.97 -2.69 0.11", "Sn -2.82 0.51 0.11", "S 0.89 -1.48 -1.16", "S -0.84 1.51 -1.16", "S 0.92 -3.70 1.57", "S -2.75 2.65 1.57"], "next_states_found": [{"higher_by_eV": {"HSE06": 1.83}, "net_spin_μB": 0, "structure": "One S lies 0.36 Å beyond the sheet's outer plane of atoms, with 1 O at 1.53 Å, 1 S at 2.10 Å and 1 Sn at 2.54 Å. One O lies 0.26 Å outwards and 1.07 Å sideways from a site of S, with 1 S at 1.53 Å and 1 Sn at 2.22 Å. From it, that site's other neighbours are 2 Sn at 3.27 and 3.39 Å. Of the host's atoms, these have drawn apart: S–Sn from 2.56 to 3.07 Å, S–Sn from 2.56 to 3.25 Å and S–Sn from 2.56 to 3.36 Å. The sheet bends by 0.2 Å across the cell."}]}], "lowest_neutral_shapes_of_the_search": [{"method": "r²SCAN+rVV10, roughly, in the small cell", "above_the_lowest_eV": 0.0, "net_spin_μB": 0, "structure": "One O lies 0.29 Å beyond the sheet's outer plane of atoms, with 1 S at 1.58 Å and 1 Sn at 2.09 Å. Of the host's atoms, these have drawn apart: S–Sn from 2.57 to 3.25 Å."}, {"method": "r²SCAN+rVV10, roughly, in the small cell", "above_the_lowest_eV": 0.49, "net_spin_μB": 0, "structure": "One O lies 1.43 Å beyond the sheet's outer plane of atoms, in line with a site of S along the normal, with 1 S at 1.49 Å."}], "the_same_neutral_atoms_as_another_defect": {"lower_by_eV": {"HSE06": 0.04, "r²SCAN+rVV10": 0.12}, "method": "HSE06", "net_spin_μB": 0, "structure": "One S lies 0.86 Å beyond the sheet's outer plane of atoms, with 1 S at 2.00 Å and 1 Sn at 2.49 Å. One O lies 0.70 Å inwards and 0.24 Å sideways from a site of S, with 3 Sn at 2.10, 2.14 and 2.16 Å. Of the host's atoms, these have drawn apart: S–Sn from 2.56 to 3.48 Å. The sheet bends by 0.2 Å across the cell."}, "run_times": ["r²SCAN+rVV10 single point in our DFT code (36 atoms): 12 s on 4 vCPUs (AMD EPYC).", "r²SCAN+rVV10 rough relaxations of the search, up to eight in turn, in our DFT code, 17 runs (37 atoms): 97 to 809 s each on 4 vCPUs (AMD EPYC, Intel Xeon).", "relaxations with a learned potential, and not DFT (37 atoms): 9 s on one shared H100.", "relaxations with the learned potential PET-MAD, and not DFT (37 atoms): 123 s on 16 vCPUs (AMD EPYC).", "r²SCAN+rVV10 single point in our DFT code, 5 runs (108 to 109 atoms): 35 to 90 s each on 16 vCPUs (AMD EPYC).", "r²SCAN+rVV10 relaxation in our DFT code, 11 runs (109 atoms): 89 to 398 s each on 16 vCPUs (AMD EPYC, Intel Xeon).", "HSE06 single point in our DFT code (108 atoms): 15 s on one H200.", "HSE06 relaxation in our DFT code, 4 runs (109 atoms): 158 to 1,285 s each on 16 vCPUs (AMD EPYC, Intel Xeon).", "HSE06 relaxation in our DFT code, 5 runs (109 atoms): 16 to 50 s each on one H200.", "HSE06 relaxation in our DFT code, 3 runs (109 atoms): 18 to 31 s each on one H100.", "r²SCAN+rVV10 search for a lower electronic state in our DFT code, 4 runs (109 atoms): 140 to 393 s each on 16 vCPUs (AMD EPYC, Intel Xeon).", "HSE06 search for a lower electronic state in our DFT code (109 atoms): 44 s on one H100.", "HSE06 search for a lower electronic state in our DFT code, 2 runs (109 atoms): 1,406 to 1,563 s each on 16 vCPUs (AMD EPYC, Intel Xeon).", "screened hybrid single point in our DFT code (108 atoms): 28 s on one H200.", "screened hybrid single point with a search for a lower electronic state in our DFT code (109 atoms): 3,434 s on 16 vCPUs (Intel Xeon).", "rev-vdW-DF2 single point in our DFT code (108 atoms): 37 s on 16 vCPUs (AMD EPYC).", "rev-vdW-DF2 relaxation with a search for a lower electronic state in our DFT code, 3 runs (109 atoms): 84 to 237 s each on 16 vCPUs (AMD EPYC).", "r²SCAN+rVV10 spin–orbit single point in our DFT code (108 atoms): 14 s on one H200.", "r²SCAN+rVV10 spin–orbit single point with a search for a lower electronic state in our DFT code (109 atoms): 87 s on 32 vCPUs (AMD EPYC).", "screened hybrid single point with a search for a lower electronic state in our DFT code, in which at least one calculation stopped for want of memory (109 atoms): 782 s on 16 vCPUs (AMD EPYC).", "screened hybrid single point with a search for a lower electronic state in our DFT code (109 atoms): 1,197 s on 60 vCPUs (AMD EPYC).", "r²SCAN+rVV10 spin–orbit single point with a search for a lower electronic state in our DFT code (109 atoms): 32 s on one H200.", "HSE06 search for a lower electronic state in our DFT code (109 atoms): 40 s on one H200.", "screened hybrid single point with a search for a lower electronic state in our DFT code (109 atoms): 43 s on one H200.", "r²SCAN+rVV10 spin–orbit single point with a search for a lower electronic state in our DFT code (109 atoms): 14 s on one H100."]}